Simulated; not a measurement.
{"series": "Loss of Cl from WClₙ(NMe2)₆₋ₙ as a radical, in the gas", "what_changes": "the number of Cl ligands, n", "about": "These values are gathered from the members' own records, and the series may have further members that aren't given here. A pair of members is compared in the methods that have both. The methods disagree on it if two put it in opposite orders, each by more than any stated margin, and it's otherwise too close to tell if one is within that margin. Signs are counted likewise. A percentage is null where the mean size is within the margin. Agreement between methods doesn't show that they're right.", "quantities": [{"quantity": "the reaction's enthalpy at 298 K, in kJ/mol", "methods_and_checks": ["Single points, in Gaussian bases, on PBE0-D3(BJ) structures, with shared vibrational and spin–orbit terms. CCSD(T) is in a triple-zeta basis, with MP2's correction to quadruple zeta. A member may never have been made. The check that follows covers only the members that are marked as within it. On 30 measured transition metals' bond enthalpies (nearly all to F, Cl or methyl, and none of them to Zr or Hf), ωB97M-V is off by a mean of 18 kJ/mol (4.8%), and passes the marks that were set beforehand."], "members": [{"member": "WCl(NMe2)5", "note": "It's within the check. Without the double hybrid the functionals' values of the reaction energy still span 46 kJ/mol, and no CCSD(T) decides between them.", "ωB97M-V": 329.6, "PBE0-D3(BJ)": 342.0, "r²SCAN-D4": 375.5, "ωB97M(2)": 362.0}, {"member": "WCl2(NMe2)4", "note": "It's within the check. Without the double hybrid the functionals' values of the reaction energy still span 45 kJ/mol, and no CCSD(T) decides between them.", "ωB97M-V": 280.1, "PBE0-D3(BJ)": 290.8, "r²SCAN-D4": 325.3, "ωB97M(2)": 313.5}, {"member": "WCl3(NMe2)3", "note": "It's within the check. Without the double hybrid the functionals' values of the reaction energy still span 48 kJ/mol, and no CCSD(T) decides between them.", "ωB97M-V": 256.4, "PBE0-D3(BJ)": 270.7, "r²SCAN-D4": 304.5, "ωB97M(2)": 290.2}, {"member": "WCl4(NMe2)2", "note": "It's within the check. ωB97M-V's reaction energy is 29 kJ/mol below CCSD(T)'s 261 (both electronic), so the main value is unsure. ", "ωB97M-V": 225.8, "PBE0-D3(BJ)": 246.7, "r²SCAN-D4": 275.1, "ωB97M(2)": 255.7, "CCSD(T)": 254.4}, {"member": "WCl5(NMe2)", "note": "It's within the check.", "ωB97M-V": 197.2, "PBE0-D3(BJ)": 221.6, "r²SCAN-D4": 247.4, "ωB97M(2)": 223.3, "CCSD(T)": 215.8}, {"member": "WCl6", "note": "It's within the check. WCl5 has a degenerate ground state, whose spin–orbit lowering (about 13 kJ/mol to first order) is treated only roughly, and may be missed in part or wholly. Every method shares that error.", "ωB97M-V": 183.1, "PBE0-D3(BJ)": 213.6, "r²SCAN-D4": 241.0, "ωB97M(2)": 205.3, "CCSD(T)": 196.3}], "agreement": {"margin": 4.0, "all methods": {"on_each_member's_sign": {"agree": 6, "disagree": 0}, "on_each_pair's_order": {"agree": 15, "disagree": 0}}, "PBE0-D3(BJ) against ωB97M-V": {"on_each_member's_sign": {"agree": 6, "disagree": 0}, "on_each_pair's_order": {"agree": 15, "disagree": 0}, "mean_difference": 18.9, "mean_absolute_difference_as_percent_of_the_mean_size": 7.7, "mean_absolute_difference_in_changes_between_members_as_percent_of_their_mean_size": 14.0}, "r²SCAN-D4 against ωB97M-V": {"on_each_member's_sign": {"agree": 6, "disagree": 0}, "on_each_pair's_order": {"agree": 15, "disagree": 0}, "mean_difference": 49.4, "mean_absolute_difference_as_percent_of_the_mean_size": 20.1, "mean_absolute_difference_in_changes_between_members_as_percent_of_their_mean_size": 7.7}, "ωB97M(2) against ωB97M-V": {"on_each_member's_sign": {"agree": 6, "disagree": 0}, "on_each_pair's_order": {"agree": 15, "disagree": 0}, "mean_difference": 29.6, "mean_absolute_difference_as_percent_of_the_mean_size": 12.1, "mean_absolute_difference_in_changes_between_members_as_percent_of_their_mean_size": 8.1}, "CCSD(T) against ωB97M-V": {"on_each_member's_sign": {"agree": 3, "disagree": 0}, "on_each_pair's_order": {"agree": 3, "disagree": 0}, "mean_difference": 20.1, "mean_absolute_difference_as_percent_of_the_mean_size": 10.0, "mean_absolute_difference_in_changes_between_members_as_percent_of_their_mean_size": 36.1}}}, {"quantity": "the length of the bond that breaks, in Å", "methods_and_checks": ["Relaxed in PBE0-D3(BJ), in the DFT code. On 33 measured gas-phase bond lengths, PBE0-D3(BJ) is off by a mean of 0.009 Å (0.5%), and passes the marks that were set beforehand."], "members": [{"member": "WCl(NMe2)5", "PBE0-D3(BJ)": 2.477}, {"member": "WCl2(NMe2)4", "PBE0-D3(BJ)": 2.425}, {"member": "WCl3(NMe2)3", "PBE0-D3(BJ)": 2.39}, {"member": "WCl4(NMe2)2", "PBE0-D3(BJ)": 2.335}, {"member": "WCl5(NMe2)", "PBE0-D3(BJ)": 2.319}, {"member": "WCl6", "PBE0-D3(BJ)": 2.283}]}]}